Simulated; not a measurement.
{"formula": "Sr3Pd8In", "space_group": "R3m", "property": "orbital make-up of the electronic states", "method": {"name": "r²SCAN, with Löwdin's projections of the states", "program": "our DFT code", "known_error": "In our tests on 61 crystals, our DFT code and VASP agreed within 0.05 eV on a centre and 1 point on a share nine times in ten, but another choice of orbitals often changes a share by 10 to 60% of itself, and typically moves a centre by 0.1 eV, or by 0.3 for an early metal's d and 0.7 for a metal's p."}, "notes": ["Our DFT code projects the states on free atoms' orbitals, made orthogonal by Löwdin's method, and our own script averages over energy, so counts and shares are approximate.", "A shell's centre is the mean energy of the middle 80% of its filled states, over all its element's atoms, and its marks are the means around their 10% and 90% points. Its count includes its share of the bonds, so a formally empty shell has one too.", "Energies are from the Fermi level, and states are counted down to −12 eV, or −17 for In 5s and In 5p. A shell may have gaps between its marks, so its centre is a mean and needn't be a level. Weight in a distant band can pull a mark far out, and the centre too.", "Densities of states are of both spins, and are converged to about 5%, except beside narrow peaks and in dips. Those at the Fermi level are averaged over about 0.1 eV, so beside a steep edge they take in its tail.", "The rest of the states lies in shells that aren't named, such as most elements' outer s, or in no orbital, as between the atoms. Most metals' empty p shells aren't projected on, so their neighbours' counts and shares take in part of that weight.", "The empty d shell of Sr is projected on for the shares, and not for the counts.", "The d shell of Sr is wide enough to take in part of the neighbours' states, so its weight at the Fermi level can be too high.", "These states are calculated without spin–orbit coupling, which would split In 5p."], "values": {"filled_shells": {"Pd 4d": {"electrons_per_atom": 9.5, "centre_eV": -2.54, "lower_mark_eV": -4.0, "upper_mark_eV": -1.1}, "In 5s": {"electrons_per_atom": 1.5, "centre_eV": -4.84, "lower_mark_eV": -6.7, "upper_mark_eV": -0.6}, "In 5p": {"electrons_per_atom": 1.8, "centre_eV": -3.02, "lower_mark_eV": -4.4, "upper_mark_eV": -1.0}}, "states_at_the_fermi_level_per_eV_per_atom": 0.38, "mean_states_per_eV_per_atom_in_ranges_from_the_fermi_level": {"−1.5 to 0 eV": 0.96, "−0.3 to 0 eV": 0.48, "0 to 0.3 eV": 0.28, "0 to 1.5 eV": 0.38}, "shares_at_the_fermi_level_percent": {"Pd 4d": 79, "Sr 4d": 7, "In 5p": 2, "In 5s": 1, "the rest": 10}, "states_at_the_fermi_level_per_eV_per_atom_of_its_element": {"Sr 4d": 0.11, "Pd 4d": 0.45, "In 5s": 0.044, "In 5p": 0.1}}, "structure": {"cell": {"a": 5.489, "c": 26.941}, "sites": [["Sr", "3a", 0, 0, 0], ["Sr", "3a", 0, 0, 0.1272], ["Sr", "3a", 0, 0, 0.5071], ["Pd", "3a", 0, 0, 0.3149], ["Pd", "3a", 0, 0, 0.8155], ["Pd", "9b", 0.1664, 0.8336, 0.9003], ["Pd", "9b", 0.1682, 0.8318, 0.3971], ["In", "3a", 0, 0, 0.6298]], "relaxed_in": "r²SCAN", "starting_structure": "a calculated one from the Alexandria database"}, "ground_state": {"method": "r²SCAN", "program": "our DFT code", "energy_above_hull_meV_per_atom": 43, "magnetic_order": "none"}, "notes_on_the_results": {"notes": ["Within 1.5 eV of the Fermi level the density of states, per eV and atom and averaged over about 0.1 eV, is highest (3.19) at the lower end of that range. Within 1.5 eV of the Fermi level it is lowest (0.23) at +0.25 eV."]}, "run_times": {"this_property": ["Our DFT code, r²SCAN single point with density of states, 2 runs (12 atoms, 8×8×8 k-mesh, 14×14×14 k-mesh for the density of states): 86 s to 1.7 min each on 16 vCPUs (AMD EPYC).", "Of these, the runs added for the analysis of the shells (methods run: r²SCAN) used 23 vCPU-minutes.", "Of these, the runs added for the analysis of the Fermi level (methods run: r²SCAN) used 27 vCPU-minutes.", "A calculation may also rest on runs that weren't added for it."]}}